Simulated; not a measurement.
{"property": "hyperfine couplings of a paramagnetic defect, as ESR and ENDOR would see them", "host": "β-Ga₂O₃", "formula": "Ga2O3", "defect": "Ca on a site of Ga next to N on a site of O", "symbol": "Ca_Ga–N_O", "charge": 3, "spin_S": "1/2", "lies_on": "site 1 of O's 3 kinds (3 Ga at a mean 1.91 Å in the crystal) and site 2 of Ga's 2 kinds (6 O at a mean 2.00 Å in the crystal)", "method": "Every coupling is calculated by DFT, and not measured, in the plane-wave PAW program VASP 6.6.1 (a patched build), with the tensors as in Szász, Hornos, Marsman and Gali (Phys. Rev. B 88, 075202). Each is under its method's name: the screened hybrid HSE06; DD-PBE0, an unscreened hybrid with a share of 1/ε∞ = 0.265 of exact exchange (with ε∞ from r²SCAN in our DFT code); the meta-GGA r²SCAN; or the GGA PBEsol. With less exact exchange a trapped carrier tends to spread further. The cell has 170 sites, on r²SCAN's lattice from our DFT code, with the Γ point alone, a cutoff of 405 eV and the PAW files Ca_sv_GW, Ga_d_GW, N and O. The starting structure and the spin came from an earlier search over sites, shapes and spins, in r²SCAN and HSE06 in our DFT code. HSE06 relaxed it at that spin, aiming at forces under 0.05 eV/Å. Each method was then made self-consistent at that one structure and spin, from HSE06's orbitals. The contact term includes VASP's perturbative term for the core's polarisation at N and O, which VASP finds with a GGA's potential in every method. It leaves out the frozen core's polarisation at Ca and Ga. The calculation is scalar-relativistic, with no spin–orbit coupling, and so has no g shift and no orbital term. It has no vibrations either. Nuclear spins, moments and abundances are from EasySpin's table, after Stone (IAEA INDC(NDS)-0658 and 0650).", "lab_check": "For nuclei other than transition-metal guests' own, the method passed its check against 73 measured couplings of 45 centres: HSE06's median error in a coupling's size was 7%, with 65 within 30%. DD-PBE0's was 7%, r²SCAN's 10% and PBEsol's 19%. HSE06's median error in 16 measured quadrupole couplings' sizes was 8%, and 58 of 71 centres had the point group of their source's model. Signs weren't checked, and many of the measured values were read from abstracts or from others' tables. Another 8 measured centres have no finished calculation.", "known_error": "In tests in HSE06 on a few centres, the largest coupling of the atom with the most spin changed by up to 7% in a cell twice as large (5 centres, in SiC, AlN, Si₃N₄ and HfO₂), by up to 3% with a higher cutoff and finer grids (9 centres), and by under 1% when relaxed further (10). In the first two of those tests, weaker couplings changed by up to 11% and 6%. All of those were at the Γ point. For five more centres in smaller cells of InGaZnO₄, In₂O₃ and ZnO, three of them at a mean-value point, the higher cutoff and finer grids changed none by over 4%. In narrower gaps the spin reaches further, and the errors are larger: for Se⁺ in Si, in PBEsol, 512 sites on a mesh changed the nearest Si's coupling by about 20%, and a weaker one by over a factor of two. Each PAW file was tested on a few small radicals or free ions, against all-electron X2C in PySCF in the same functional, with the coupling's operator by our own code. Each isotope below has VASP's error in a for the worst test with s-like spin, and for the worst with pure p or d spin, whose a comes from polarisation alone, where there was such a test. Those errors are percentages of the all-electron HSE06 value, and a positive one lies on the side away from zero. With p or d spin, much of r²SCAN's and PBEsol's difference from HSE06 in a is this error in the core's treatment, so b and the atoms' spins compare the functionals more fairly. The field gradients weren't tested in that way. Quadrupole couplings of B, Zn, Ga, Ge and In may be somewhat off. Searching 61 defects again, with three times the random moves, found a lower state at 7 of their 183 stable charges (4%).", "definitions": "Couplings are for H = S·A·I, with the state's whole spin S, and include the sign of the isotope's magnetic moment. The isotropic part a is the contact term. The axial part b is half of the dipolar principal value of largest size, so an axial tensor has a + 2b along its axis and a − b across it. At g = 2, 28.0 MHz splits a line by 1 mT. Vzz is the electric field gradient's principal value of largest size, and η is |Vxx − Vyy|/|Vzz|. In the methods other than HSE06, b and Vzz are from the principal values whose axes lie nearest to HSE06's. An atom's spin is the net spin, in electrons, of all the space that is nearer to it than to any other atom, so a vacancy's is shared among its neighbours. The parts by angular momentum are those within its PAW sphere, which misses much of a diffuse orbital and can take in some of a neighbour's. Places are in Å from the defect's middle. They and the axes are in the Cartesian frame of the primitive cell below. A small v is a vacancy.", "structure_in_HSE06": {"in_words": "One Ca lies on a 6-fold site of Ga, with 5 O at 2.13 to 2.33 Å. One N lies between the sites, with 2 O at 1.33 to 1.36 Å and 1 Ga at 2.24 Å. A 3-fold site of O is empty, 1.86 Å from the Ca and 1.57 Å from the N. Those two atoms are 3.39 Å apart. Of the host's other atoms, these have drawn apart: Ga–O from 1.94 to 3.05 Å and Ga–O from 1.94 to 2.61 Å.", "atoms_as_element_x_y_z_spin": ["Ca -0.49 1.40 0.91 0.00", "N 0.62 -1.28 -0.83 0.64", "O 1.93 -1.42 -1.02 0.16", "O 0.09 -2.45 -0.37 0.12", "O -2.61 1.38 0.71 0.00", "O 0.04 3.18 -0.20 0.00", "O 1.56 1.32 1.82 0.00", "Ga -0.67 -0.16 -2.29 0.00", "O -0.63 3.04 2.52 0.00", "O -0.66 -0.23 2.56 0.00", "Ga -0.68 -1.75 1.52 0.00", "Ga -0.68 -3.14 -2.11 0.01", "O -1.68 -1.63 -2.22 0.01"]}, "spin_on_all_atoms_by_element": {"HSE06": {"Ca": 0.0, "Ga": 0.03, "N": 0.64, "O": 0.32}, "DD-PBE0": {"Ca": 0.0, "Ga": 0.03, "N": 0.65, "O": 0.32}, "r²SCAN": {"Ca": 0.0, "Ga": 0.04, "N": 0.62, "O": 0.34}, "PBEsol": {"Ca": 0.0, "Ga": 0.05, "N": 0.57, "O": 0.38}}, "isotopes": {"¹⁴N": {"I": "1", "γ/2π_MHz/T": 3.078, "Q_barn": 0.02044, "natural_abundance_percent": 99.632, "tests_on_radicals": {"with s-like spin": {"all_electron_a_in_HSE06_MHz": 127, "VASP's_error_percent": {"HSE06": 2, "r²SCAN": 13, "PBEsol": 5}}, "with pure p spin": {"all_electron_a_in_HSE06_MHz": 26.2, "VASP's_error_percent": {"HSE06": 6, "r²SCAN": 67, "PBEsol": 22}}, "VASP's_error_in_b_in_HSE06_percent": 3}}, "⁴³Ca": {"I": "7/2", "γ/2π_MHz/T": -2.869, "Q_barn": -0.0408, "natural_abundance_percent": 0.135, "tests_on_radicals": {"with s-like spin": {"all_electron_a_in_HSE06_MHz": -299, "VASP's_error_percent": {"HSE06": 2, "r²SCAN": 3, "PBEsol": 3}}, "VASP's_error_in_b_in_HSE06_percent": -3}}, "¹⁷O": {"I": "5/2", "γ/2π_MHz/T": -5.774, "Q_barn": -0.0256, "natural_abundance_percent": 0.038, "tests_on_radicals": {"with s-like spin": {"all_electron_a_in_HSE06_MHz": -275, "VASP's_error_percent": {"HSE06": 3, "r²SCAN": 15, "PBEsol": 6}}, "with pure p spin": {"all_electron_a_in_HSE06_MHz": -58.8, "VASP's_error_percent": {"HSE06": 5, "r²SCAN": 69, "PBEsol": 19}}, "VASP's_error_in_b_in_HSE06_percent": 2}}, "⁶⁹Ga": {"I": "3/2", "γ/2π_MHz/T": 10.248, "Q_barn": 0.171, "natural_abundance_percent": 60.108, "tests_on_radicals": {"with s-like spin": {"all_electron_a_in_HSE06_MHz": 1783, "VASP's_error_percent": {"HSE06": -1, "r²SCAN": -3, "PBEsol": 0}}, "with pure p spin": {"all_electron_a_in_HSE06_MHz": -310, "VASP's_error_percent": {"HSE06": 22, "r²SCAN": 31, "PBEsol": 5}}, "VASP's_error_in_b_in_HSE06_percent": -2}}}, "about_the_shells": "No symmetry was imposed on the runs. The approximate point group has those of the crystal's operations that keep the nearby atoms within 0.07 Å (0.2 Å in a flexible network, if its bonds match), and the main spins and their couplings within 15%, in HSE06 or on a mesh if one was run. Spins and tensors are averaged over it, since the supercell and its k-point often have less symmetry than the defect. Where they split like nuclei by more than that, the group found is too low. A shell is the nuclei of one element that lie about as far from the defect's middle and whose principal values match within about 5% of the largest, by symmetry or by chance. Its values are their mean, and its place, neighbours and axis are those of one of them. Only the defect's own atoms, those with the most spin and the most strongly coupled are given, and none that lies nearly as close to the defect's image in the next cell. The values are for one frozen structure, whose spin can be gathered on fewer atoms than ESR finds. A real centre that hops or tunnels between like distortions shows their average, and one on another of the host's sites may differ.", "approximate_point_group": "C1", "shells": [{"nucleus": "¹⁴N", "count": 1, "role": "the defect's own and the one with the most spin in HSE06", "place_Å": "0.62 -1.28 -0.83", "neighbours": "2 O at 1.33 to 1.36 Å and 1 Ga at 2.24 Å", "spin_on_each_atom": {"HSE06": 0.641, "DD-PBE0": 0.645, "r²SCAN": 0.625, "PBEsol": 0.571}, "spin_in_its_sphere_in_HSE06": {"s": 0.023, "p": 0.461}, "isotropic_a_MHz": {"HSE06": 43.0, "DD-PBE0": 43.7, "r²SCAN": 58.5, "PBEsol": 25.7}, "core's_part_of_a_in_HSE06_MHz": -38.3, "axial_b_MHz": {"HSE06": 38.7, "DD-PBE0": 38.9, "r²SCAN": 38.7, "PBEsol": 33.7}, "principal_values_in_HSE06_MHz": [120, 4.78, 3.75], "axis_of_b_in_HSE06": "0.13 0.33 0.93", "quadrupole_coupling_eQVzz/h_MHz": {"HSE06": 4.5, "DD-PBE0": 4.5, "r²SCAN": 4.54, "PBEsol": 4.48}, "η_in_HSE06": 0.38}, {"nucleus": "⁴³Ca", "count": 1, "role": "the defect's own", "place_Å": "-0.49 1.40 0.91", "from_the_nearest_atom_with_the_most_spin_Å": 3.39, "neighbours": "5 O at 2.13 to 2.33 Å", "spin_on_each_atom": {"HSE06": 0.003, "DD-PBE0": 0.003, "r²SCAN": 0.003, "PBEsol": 0.004}, "isotropic_a_MHz": {"HSE06": -0.24, "DD-PBE0": -0.24, "r²SCAN": -0.26, "PBEsol": -0.42}, "axial_b_MHz": {"HSE06": -0.22, "DD-PBE0": -0.22, "r²SCAN": -0.23, "PBEsol": -0.24}, "principal_values_in_HSE06_MHz": [-0.69, -0.03, -0.02], "axis_of_b_in_HSE06": "-0.29 0.81 0.50", "quadrupole_coupling_eQVzz/h_MHz": {"HSE06": -8.44, "DD-PBE0": -8.44, "r²SCAN": -8.47, "PBEsol": -8.15}, "η_in_HSE06": 0.37}, {"nucleus": "¹⁷O", "count": 1, "place_Å": "1.93 -1.42 -1.02", "from_the_nearest_atom_with_the_most_spin_Å": 1.33, "neighbours": "1 N at 1.33 Å and 1 Ga at 2.02 Å", "spin_on_each_atom": {"HSE06": 0.156, "DD-PBE0": 0.155, "r²SCAN": 0.157, "PBEsol": 0.166}, "spin_in_its_sphere_in_HSE06": {"s": 0.003, "p": 0.12}, "isotropic_a_MHz": {"HSE06": -16.9, "DD-PBE0": -17.2, "r²SCAN": -26.9, "PBEsol": -8.09}, "core's_part_of_a_in_HSE06_MHz": 22.3, "axial_b_MHz": {"HSE06": -29.4, "DD-PBE0": -29.4, "r²SCAN": -29.0, "PBEsol": -28.9}, "principal_values_in_HSE06_MHz": [-75.7, 13.8, 11.3], "axis_of_b_in_HSE06": "0.09 0.46 0.88", "quadrupole_coupling_eQVzz/h_MHz": {"HSE06": -11.5, "DD-PBE0": -11.6, "r²SCAN": -11.4, "PBEsol": -10.5}, "η_in_HSE06": 0.62}, {"nucleus": "⁶⁹Ga", "count": 1, "place_Å": "-0.68 -3.14 -2.11", "from_the_nearest_atom_with_the_most_spin_Å": 2.6, "neighbours": "4 O at 1.77 to 2.02 Å", "spin_on_each_atom": {"HSE06": 0.012, "DD-PBE0": 0.012, "r²SCAN": 0.013, "PBEsol": 0.017}, "spin_in_its_sphere_in_HSE06": {"s": 0.003, "p": 0.006, "d": 0.004}, "isotropic_a_MHz": {"HSE06": 60.7, "DD-PBE0": 59.7, "r²SCAN": 73.6, "PBEsol": 87.2}, "axial_b_MHz": {"HSE06": 5.66, "DD-PBE0": 5.6, "r²SCAN": 6.23, "PBEsol": 7.17}, "principal_values_in_HSE06_MHz": [72.0, 56.4, 53.6], "axis_of_b_in_HSE06": "0.38 0.12 0.92", "quadrupole_coupling_eQVzz/h_MHz": {"HSE06": 58.0, "DD-PBE0": 58.3, "r²SCAN": 55.9, "PBEsol": 55.1}, "η_in_HSE06": 0.31}, {"nucleus": "⁶⁹Ga", "count": 1, "place_Å": "2.83 -1.64 0.78", "from_the_nearest_atom_with_the_most_spin_Å": 2.76, "neighbours": "4 O at 1.78 to 2.02 Å", "spin_on_each_atom": {"HSE06": 0.009, "DD-PBE0": 0.009, "r²SCAN": 0.01, "PBEsol": 0.012}, "spin_in_its_sphere_in_HSE06": {"s": 0.003, "p": 0.007, "d": 0.003}, "isotropic_a_MHz": {"HSE06": 52.3, "DD-PBE0": 51.8, "r²SCAN": 62.9, "PBEsol": 68.9}, "axial_b_MHz": {"HSE06": 5.88, "DD-PBE0": 5.85, "r²SCAN": 6.22, "PBEsol": 6.8}, "principal_values_in_HSE06_MHz": [64.1, 46.7, 46.1], "axis_of_b_in_HSE06": "0.53 -0.12 0.84", "quadrupole_coupling_eQVzz/h_MHz": {"HSE06": 60.4, "DD-PBE0": 60.6, "r²SCAN": 58.1, "PBEsol": 57.0}, "η_in_HSE06": 0.27}, {"nucleus": "¹⁷O", "count": 1, "place_Å": "0.09 -2.45 -0.37", "from_the_nearest_atom_with_the_most_spin_Å": 1.36, "neighbours": "1 N at 1.36 Å and 2 Ga at 2.02 to 2.15 Å", "spin_on_each_atom": {"HSE06": 0.121, "DD-PBE0": 0.12, "r²SCAN": 0.122, "PBEsol": 0.128}, "spin_in_its_sphere_in_HSE06": {"s": 0.002, "p": 0.089}, "isotropic_a_MHz": {"HSE06": -16.8, "DD-PBE0": -17.0, "r²SCAN": -25.8, "PBEsol": -11.1}, "core's_part_of_a_in_HSE06_MHz": 16.4, "axial_b_MHz": {"HSE06": -23.1, "DD-PBE0": -23.1, "r²SCAN": -22.7, "PBEsol": -22.4}, "principal_values_in_HSE06_MHz": [-62.9, 7.63, 5.0], "axis_of_b_in_HSE06": "0.15 0.36 0.92", "quadrupole_coupling_eQVzz/h_MHz": {"HSE06": -12.1, "DD-PBE0": -12.2, "r²SCAN": -12.0, "PBEsol": -11.1}, "η_in_HSE06": 0.91}, {"nucleus": "⁶⁹Ga", "count": 1, "place_Å": "-0.67 -0.16 -2.29", "from_the_nearest_atom_with_the_most_spin_Å": 2.24, "neighbours": "3 O at 1.78 to 1.79 Å and 1 N at 2.24 Å", "spin_on_each_atom": {"HSE06": 0.003, "DD-PBE0": 0.003, "r²SCAN": 0.002, "PBEsol": 0.005}, "spin_in_its_sphere_in_HSE06": {"s": -0.001, "d": 0.004}, "isotropic_a_MHz": {"HSE06": -26.5, "DD-PBE0": -26.9, "r²SCAN": -27.1, "PBEsol": -14.3}, "axial_b_MHz": {"HSE06": 3.2, "DD-PBE0": 3.19, "r²SCAN": 2.89, "PBEsol": 3.68}, "principal_values_in_HSE06_MHz": [-30.6, -28.9, -20.1], "axis_of_b_in_HSE06": "-0.57 0.63 -0.53", "quadrupole_coupling_eQVzz/h_MHz": {"HSE06": 82.2, "DD-PBE0": 82.7, "r²SCAN": 79.2, "PBEsol": 77.1}, "η_in_HSE06": 0.02}, {"nucleus": "⁶⁹Ga", "count": 1, "place_Å": "-0.68 -1.75 1.52", "from_the_nearest_atom_with_the_most_spin_Å": 2.72, "neighbours": "5 O at 1.84 to 2.15 Å", "spin_on_each_atom": {"HSE06": 0.005, "DD-PBE0": 0.005, "r²SCAN": 0.005, "PBEsol": 0.007}, "spin_in_its_sphere_in_HSE06": {"s": 0.001, "d": 0.003}, "isotropic_a_MHz": {"HSE06": 15.4, "DD-PBE0": 15.3, "r²SCAN": 19.7, "PBEsol": 22.8}, "axial_b_MHz": {"HSE06": 1.91, "DD-PBE0": 1.89, "r²SCAN": 2.12, "PBEsol": 2.3}, "principal_values_in_HSE06_MHz": [19.2, 14.3, 12.6], "axis_of_b_in_HSE06": "-0.41 0.61 0.68", "quadrupole_coupling_eQVzz/h_MHz": {"HSE06": 36.9, "DD-PBE0": 37.0, "r²SCAN": 35.8, "PBEsol": 35.2}, "η_in_HSE06": 0.07}], "agreement_between_methods": {"about": "Each is against HSE06. The overlap is 1 − Σ|s − s′|/Σ(|s| + |s′|) over all atoms, and is 1 where their spins are the same. The counts and the mean are over the shells above that have a principal value of 5 MHz or more in HSE06, and the mean is of the changes' sizes, in the principal value whose axis lies nearest to that of HSE06's largest. DD-PBE0 has nearly HSE06's share of exact exchange in this host, so their agreement is little test.", "DD-PBE0": {"overlap_of_the_atoms'_spins": 1.0, "shells_with_the_same_sign_of_a": "7 of 7", "same_strongest_shell": true, "mean_change_in_the_largest_principal_value_percent": 1}, "r²SCAN": {"overlap_of_the_atoms'_spins": 0.98, "shells_with_the_same_sign_of_a": "7 of 7", "same_strongest_shell": true, "mean_change_in_the_largest_principal_value_percent": 15}, "PBEsol": {"overlap_of_the_atoms'_spins": 0.93, "shells_with_the_same_sign_of_a": "7 of 7", "same_strongest_shell": false, "mean_change_in_the_largest_principal_value_percent": 28}}, "host_crystal": {"space_group": "C2/m", "primitive_cell_Å": ["0.0000 3.0398 0.0000", "-1.3888 0.0000 5.6410", "6.1283 -1.5199 0.0022"], "supercell_matrix": [[-2, -2, -1], [-4, 1, 0], [1, -1, -2]], "nearest_image_Å": 12.6}, "run_times": ["a rough start in PBEsol or PBEsol+U, an HSE06 relaxation, and the couplings in HSE06 and then in the three other methods, in VASP (170 atoms): 11,178 s on 32 vCPUs (AMD EPYC)."]}